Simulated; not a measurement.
{"formula": "C8H14N2O7S2", "space_group": "P2/c", "property": "Bader charges", "method": {"name": "r²SCAN+rVV10, with Bader's analysis of the density", "program": "our DFT code", "known_error": "In our tests on over 100 crystals, our DFT code's and VASP's mean charges of an element differed by 0.01 e in the median, and by about 0.3 e at most, in perchlorates, where our DFT code's match a calculation with all the electrons."}, "notes": ["Sites are numbered by element in the order of the structure's list, and are given only where an element's atoms differ by 0.05 e or more.", "A Bader charge is not an oxidation state: in a salt it's usually smaller, and in an alloy it also counts how the atoms share the space.", "Our own script averages the atoms' charges, and gives any maximum of the density on a bond between two like atoms of a non-metal or metalloid to those atoms.", "The remaining notes are on the crystal's structure and ground state.", "In a crystal of molecules, the gap in r²SCAN+rVV10 was typically 35 to 45% narrower than by G₀W₀ in our tests."], "values": {"mean_charges_e": {"C": 0.62, "H": 0.25, "O": -1.09, "N": -0.62, "S": 0.18}, "charges_of_unlike_sites_e": {"C1": 0.4, "C2": 1.67, "C3": -0.14, "C4": 0.56, "H1": 0.65, "H2": 0.07, "H3": 0.64, "H4": 0.06, "H5": 0.08, "H6": 0.14, "H7": 0.11, "O1": -1.27, "O2": -1.24, "O3": -0.78, "O4": -1.16}, "mean_basin_volumes_Å3": {"C": 7.6, "H": 4.9, "O": 16.6, "N": 14.0, "S": 24.9}}, "structure": {"cell": {"a": 8.293, "b": 5.356, "c": 14.816, "beta": 91.36}, "sites": [["C", "4g", 0.1898, 0.0984, 0.4806], ["C", "4g", 0.2803, 0.4487, 0.4034], ["C", "4g", 0.4174, 0.384, 0.8771], ["C", "4g", 0.424, 0.2626, 0.2232], ["H", "4g", 0.0528, 0.3472, 0.7955], ["H", "4g", 0.1034, 0.213, 0.5162], ["H", "4g", 0.1125, -0.0176, 0.2093], ["H", "4g", 0.1324, 0.0141, 0.4211], ["H", "4g", 0.2419, -0.0421, 0.5255], ["H", "4g", 0.3805, 0.2749, 0.8179], ["H", "4g", 0.4368, 0.251, 0.9326], ["O", "2e", 0, 0.7602, 0.25], ["O", "4g", 0.1401, 0.502, 0.8848], ["O", "4g", 0.1799, 0.125, 0.1898], ["O", "4g", 0.3231, 0.2519, 0.4526], ["N", "4g", 0.3159, 0.1021, 0.2441], ["S", "4g", 0.3866, 0.4758, 0.1349]], "relaxed_in": "r²SCAN+rVV10", "starting_structure": "a measured one from the Crystallography Open Database"}, "ground_state": {"method": "r²SCAN+rVV10", "program": "our DFT code", "energy_above_hull_meV_per_atom": 315, "magnetic_order": "none"}, "notes_on_the_results": {"notes": ["The remaining notes are on the crystal's structure and ground state.", "Its volume ends 7% smaller than in the measured structure from which it began. The calculation leaves out thermal and zero-point expansion."]}, "run_times": {"this_property": ["Our DFT code, r²SCAN+rVV10 single point with Bader charges (66 atoms, 60 k-points): 62 s on 16 vCPUs (Intel Xeon)."]}}